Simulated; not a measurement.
{"property": "hyperfine couplings of a paramagnetic defect, as ESR and ENDOR would see them", "host": "germanium", "formula": "Ge", "defect": "C on a site of Ge next to N on a site of Ge", "symbol": "C_Ge–N_Ge", "charge": -2, "spin_S": "1/2", "method": "Every coupling is calculated by DFT, and not measured, in the plane-wave PAW program VASP 6.6.1 (a patched build), with the tensors as in Szász, Hornos, Marsman and Gali (Phys. Rev. B 88, 075202). Each is under its method's name: the screened hybrid HSE06; DD-PBE0, an unscreened hybrid with a share of 1/ε∞ = 0.065 of exact exchange (with ε∞ from HSE06 in our DFT code); the meta-GGA r²SCAN; or the GGA PBEsol. With less exact exchange a trapped carrier tends to spread further. The cell has 216 sites, on the measured lattice (at 298 K, doi:10.1107/S0021889875010965), with one mean-value k-point, a cutoff of 400 eV and the PAW files C, Ge_GW and N. The starting structure and the spin came from an earlier search over sites, shapes and spins, in r²SCAN and HSE06 in our DFT code. HSE06 relaxed it at that spin, aiming at forces under 0.05 eV/Å. Each method was then made self-consistent at that one structure and spin, from HSE06's orbitals. To show the one k-point's error, which is probably smaller in the hybrids, PBEsol was also run on a 2×2×2 Monkhorst–Pack mesh. The contact term includes VASP's perturbative term for the core's polarisation at C and N, which VASP finds with a GGA's potential in every method. It leaves out the frozen core's polarisation at Ge. No quadrupole coupling is given for Ge, as the field gradient there depends too much on the PAW file or on spin–orbit coupling. The calculation is scalar-relativistic, with no spin–orbit coupling, and so has no g shift and no orbital term. It has no vibrations either. Nuclear spins, moments and abundances are from EasySpin's table, after Stone (IAEA INDC(NDS)-0658 and 0650).", "lab_check": "For nuclei other than transition-metal guests' own, the method passed its check against 73 measured couplings of 45 centres: HSE06's median error in a coupling's size was 7%, with 65 within 30%. DD-PBE0's was 7%, r²SCAN's 10% and PBEsol's 19%. HSE06's median error in 16 measured quadrupole couplings' sizes was 8%, and 58 of 71 centres had the point group of their source's model. Signs weren't checked, and many of the measured values were read from abstracts or from others' tables. Another 8 measured centres have no finished calculation.", "known_error": "In tests in HSE06 on a few centres, the largest coupling of the atom with the most spin changed by up to 7% in a cell twice as large (5 centres, in SiC, AlN, Si₃N₄ and HfO₂), by up to 3% with a higher cutoff and finer grids (9 centres), and by under 1% when relaxed further (10). In the first two of those tests, weaker couplings changed by up to 11% and 6%. All of those were at the Γ point. For five more centres in smaller cells of InGaZnO₄, In₂O₃ and ZnO, three of them at a mean-value point, the higher cutoff and finer grids changed none by over 4%. In narrower gaps the spin reaches further, and the errors are larger: for Se⁺ in Si, in PBEsol, 512 sites on a mesh changed the nearest Si's coupling by about 20%, and a weaker one by over a factor of two. Each PAW file was tested on a few small radicals or free ions, against all-electron X2C in PySCF in the same functional, with the coupling's operator by our own code. Each isotope below has VASP's error in a for the worst test with s-like spin, and for the worst with pure p or d spin, whose a comes from polarisation alone, where there was such a test. Those errors are percentages of the all-electron HSE06 value, and a positive one lies on the side away from zero. With p or d spin, much of r²SCAN's and PBEsol's difference from HSE06 in a is this error in the core's treatment, so b and the atoms' spins compare the functionals more fairly. The field gradients weren't tested in that way. Quadrupole couplings of B, Zn, Ga, Ge and In may be somewhat off. Searching 61 defects again, with three times the random moves, found a lower state at 7 of their 183 stable charges (4%).", "definitions": "Couplings are for H = S·A·I, with the state's whole spin S, and include the sign of the isotope's magnetic moment. The isotropic part a is the contact term. The axial part b is half of the dipolar principal value of largest size, so an axial tensor has a + 2b along its axis and a − b across it. At g = 2, 28.0 MHz splits a line by 1 mT. Vzz is the electric field gradient's principal value of largest size, and η is |Vxx − Vyy|/|Vzz|. In the methods other than HSE06, b and Vzz are from the principal values whose axes lie nearest to HSE06's. An atom's spin is the net spin, in electrons, of all the space that is nearer to it than to any other atom, so a vacancy's is shared among its neighbours. The parts by angular momentum are those within its PAW sphere, which misses much of a diffuse orbital and can take in some of a neighbour's. Places are in Å from the defect's middle. They and the axes are in the Cartesian frame of the primitive cell below. A small v is a vacancy.", "notes": ["In HSE06 18% of the net spin lies on the half of the cell's atoms that are furthest from the defect and from its main spins, so its couplings probably depend on the cell's size.", "In PBEsol on the mesh a level is partly filled, or a filled one lies above an empty one, so there the state isn't a gapped ground state at this spin."], "structure_in_HSE06": {"in_words": "One N lies between the sites, with 1 C at 1.24 Å and 1 Ge at 1.86 Å. One C lies 0.63 Å from a 4-fold site of Ge, with 1 N at 1.24 Å and 2 Ge at 2.05 to 2.10 Å. A 4-fold site of Ge is empty, 3.05 Å from the N and 2.98 Å from the C. Those two atoms are 1.24 Å apart.", "atoms_as_element_x_y_z_spin": ["N 0.01 1.00 0.64 0.00", "C -1.00 0.33 0.42 0.00", "Ge 1.20 1.63 1.92 0.00", "Ge 2.17 -0.22 -2.16 0.01", "Ge -0.15 -2.55 -2.18 0.14", "Ge 2.17 -2.55 0.06 0.20", "Ge -1.98 1.36 -1.06 0.00", "Ge -1.82 -1.20 1.60 0.00", "Ge 2.53 2.95 0.36 0.00", "Ge -0.39 2.96 3.23 0.00"]}, "spin_on_all_atoms_by_element": {"HSE06": {"C": 0.0, "Ge": 1.0, "N": 0.0}, "DD-PBE0": {"C": 0.0, "Ge": 1.0, "N": 0.0}, "r²SCAN": {"C": 0.0, "Ge": 1.0, "N": 0.0}, "PBEsol": {"C": 0.0, "Ge": 1.0, "N": 0.0}, "PBEsol on the mesh": {"C": 0.0, "Ge": 0.99, "N": 0.0}}, "isotopes": {"¹³C": {"I": "1/2", "γ/2π_MHz/T": 10.708, "natural_abundance_percent": 1.07, "tests_on_radicals": {"with s-like spin": {"all_electron_a_in_HSE06_MHz": 288, "VASP's_error_percent": {"HSE06": 1, "r²SCAN": 9, "PBEsol": 5}}, "with pure p spin": {"all_electron_a_in_HSE06_MHz": 83.2, "VASP's_error_percent": {"HSE06": 5, "r²SCAN": 40, "PBEsol": 19}}, "VASP's_error_in_b_in_HSE06_percent": 3}}, "¹⁴N": {"I": "1", "γ/2π_MHz/T": 3.078, "Q_barn": 0.02044, "natural_abundance_percent": 99.632, "tests_on_radicals": {"with s-like spin": {"all_electron_a_in_HSE06_MHz": 127, "VASP's_error_percent": {"HSE06": 2, "r²SCAN": 13, "PBEsol": 5}}, "with pure p spin": {"all_electron_a_in_HSE06_MHz": 26.2, "VASP's_error_percent": {"HSE06": 6, "r²SCAN": 67, "PBEsol": 22}}, "VASP's_error_in_b_in_HSE06_percent": 3}}, "⁷³Ge": {"I": "9/2", "γ/2π_MHz/T": -1.49, "Q_barn": -0.19, "natural_abundance_percent": 7.73, "tests_on_radicals": {"with s-like spin": {"all_electron_a_in_HSE06_MHz": -209, "VASP's_error_percent": {"HSE06": 1, "r²SCAN": -2, "PBEsol": 1}}, "with pure p spin": {"all_electron_a_in_HSE06_MHz": -60.2, "VASP's_error_percent": {"HSE06": -3, "r²SCAN": -14, "PBEsol": 0}}, "VASP's_error_in_b_in_HSE06_percent": 1}}}, "about_the_shells": "No symmetry was imposed on the runs. The approximate point group has those of the crystal's operations that keep the nearby atoms within 0.07 Å (0.2 Å in a flexible network, if its bonds match), and the main spins and their couplings within 15%, in HSE06 or on a mesh if one was run. Spins and tensors are averaged over it, since the supercell and its k-point often have less symmetry than the defect. Where they split like nuclei by more than that, the group found is too low. A shell is the nuclei of one element that lie about as far from the defect's middle and whose principal values match within about 5% of the largest, by symmetry or by chance. Its values are their mean, and its place, neighbours and axis are those of one of them. Only the defect's own atoms, those with the most spin and the most strongly coupled are given, and none that lies nearly as close to the defect's image in the next cell. The values are for one frozen structure, whose spin can be gathered on fewer atoms than ESR finds. A real centre that hops or tunnels between like distortions shows their average, and one on another of the host's sites may differ.", "approximate_point_group": "C1", "shells": [{"nucleus": "¹³C", "count": 1, "role": "the defect's own", "place_Å": "-1.00 0.33 0.42", "from_the_nearest_atom_with_the_most_spin_Å": 4.3, "neighbours": "1 N at 1.24 Å and 2 Ge at 2.05 to 2.10 Å", "spin_on_each_atom": {"HSE06": 0.003, "DD-PBE0": 0.003, "r²SCAN": 0.003, "PBEsol": 0.003, "PBEsol on the mesh": 0.004}, "spin_in_its_sphere_in_HSE06": {"p": 0.001}, "isotropic_a_MHz": {"HSE06": 2.04, "DD-PBE0": 2.58, "r²SCAN": 2.81, "PBEsol": 2.87, "PBEsol on the mesh": 1.42}, "core's_part_of_a_in_HSE06_MHz": -0.14, "axial_b_MHz": {"HSE06": -0.16, "DD-PBE0": -0.15, "r²SCAN": -0.16, "PBEsol": -0.14, "PBEsol on the mesh": -0.21}, "principal_values_in_HSE06_MHz": [2.35, 2.06, 1.72]}, {"nucleus": "¹⁴N", "count": 1, "role": "the defect's own", "place_Å": "0.01 1.00 0.64", "from_the_nearest_atom_with_the_most_spin_Å": 4.2, "neighbours": "1 C at 1.24 Å and 1 Ge at 1.86 Å", "spin_on_each_atom": {"HSE06": 0.001, "DD-PBE0": 0.001, "r²SCAN": 0.001, "PBEsol": 0.001, "PBEsol on the mesh": 0.002}, "isotropic_a_MHz": {"HSE06": 0.74, "DD-PBE0": 1.11, "r²SCAN": 0.97, "PBEsol": 1.38, "PBEsol on the mesh": 0.52}, "core's_part_of_a_in_HSE06_MHz": 0.04, "axial_b_MHz": {"HSE06": 0.02, "DD-PBE0": 0.02, "r²SCAN": 0.02, "PBEsol": 0.01, "PBEsol on the mesh": -0.01}, "principal_values_in_HSE06_MHz": [0.79, 0.73, 0.7], "quadrupole_coupling_eQVzz/h_MHz": {"HSE06": -3.52, "DD-PBE0": -3.18, "r²SCAN": -3.29, "PBEsol": -2.93, "PBEsol on the mesh": -2.95}, "η_in_HSE06": 0.94}, {"nucleus": "⁷³Ge", "count": 1, "role": "the one with the most spin in HSE06", "place_Å": "2.17 -2.55 0.06", "neighbours": "3 Ge at 2.49 to 2.53 Å", "spin_on_each_atom": {"HSE06": 0.204, "DD-PBE0": 0.154, "r²SCAN": 0.179, "PBEsol": 0.127, "PBEsol on the mesh": 0.112}, "spin_in_its_sphere_in_HSE06": {"s": 0.056, "p": 0.079}, "isotropic_a_MHz": {"HSE06": -207, "DD-PBE0": -154, "r²SCAN": -178, "PBEsol": -128, "PBEsol on the mesh": -109}, "axial_b_MHz": {"HSE06": -8.31, "DD-PBE0": -6.08, "r²SCAN": -7.45, "PBEsol": -4.8, "PBEsol on the mesh": -4.08}, "principal_values_in_HSE06_MHz": [-223, -199, -198], "axis_of_b_in_HSE06": "0.60 -0.58 0.55"}, {"nucleus": "⁷³Ge", "count": 1, "caution": "Some of these results are doubtful; see the notes after them.", "place_Å": "-0.15 -2.55 -2.18", "from_the_nearest_atom_with_the_most_spin_Å": 3.22, "neighbours": "3 Ge at 2.49 to 2.54 Å", "spin_on_each_atom": {"HSE06": 0.135, "DD-PBE0": 0.117, "r²SCAN": 0.127, "PBEsol": 0.102, "PBEsol on the mesh": 0.069}, "spin_in_its_sphere_in_HSE06": {"s": 0.039, "p": 0.049, "d": 0.001}, "isotropic_a_MHz": {"HSE06": -145, "DD-PBE0": -120, "r²SCAN": -135, "PBEsol": -105, "PBEsol on the mesh": -64.3}, "axial_b_MHz": {"HSE06": -5.32, "DD-PBE0": -4.39, "r²SCAN": -5.11, "PBEsol": -3.69, "PBEsol on the mesh": -2.35}, "principal_values_in_HSE06_MHz": [-156, -141, -139], "axis_of_b_in_HSE06": "0.57 0.61 0.55", "notes_on_the_results": {"caution": ["Between the one k-point and the mesh, PBEsol differs by over a third in this shell's largest hyperfine coupling, so every method is rough there."]}}, {"nucleus": "⁷³Ge", "count": 1, "caution": "Some of these results are doubtful; see the notes after them.", "place_Å": "-1.74 -1.40 -3.80", "from_the_nearest_atom_with_the_most_spin_Å": 5.61, "neighbours": "4 Ge at 2.45 to 2.54 Å", "spin_on_each_atom": {"HSE06": 0.068, "DD-PBE0": 0.059, "r²SCAN": 0.065, "PBEsol": 0.053, "PBEsol on the mesh": 0.035}, "spin_in_its_sphere_in_HSE06": {"s": 0.008, "p": 0.032, "d": 0.001}, "isotropic_a_MHz": {"HSE06": -26.2, "DD-PBE0": -20.8, "r²SCAN": -25.7, "PBEsol": -18.7, "PBEsol on the mesh": -12.6}, "axial_b_MHz": {"HSE06": -3.55, "DD-PBE0": -3.09, "r²SCAN": -3.46, "PBEsol": -2.74, "PBEsol on the mesh": -1.65}, "principal_values_in_HSE06_MHz": [-33.3, -22.9, -22.3], "axis_of_b_in_HSE06": "0.62 -0.48 0.62", "notes_on_the_results": {"caution": ["Between the one k-point and the mesh, PBEsol differs by over a third in this shell's largest hyperfine coupling, so every method is rough there."]}}, {"nucleus": "⁷³Ge", "count": 1, "caution": "Some of these results are doubtful; see the notes after them.", "place_Å": "3.75 -1.37 1.65", "from_the_nearest_atom_with_the_most_spin_Å": 2.53, "neighbours": "4 Ge at 2.45 to 2.53 Å", "spin_on_each_atom": {"HSE06": 0.068, "DD-PBE0": 0.059, "r²SCAN": 0.063, "PBEsol": 0.053, "PBEsol on the mesh": 0.033}, "spin_in_its_sphere_in_HSE06": {"s": 0.007, "p": 0.031, "d": 0.002}, "isotropic_a_MHz": {"HSE06": -23.7, "DD-PBE0": -20.0, "r²SCAN": -23.6, "PBEsol": -18.5, "PBEsol on the mesh": -10.5}, "axial_b_MHz": {"HSE06": -3.43, "DD-PBE0": -2.99, "r²SCAN": -3.3, "PBEsol": -2.66, "PBEsol on the mesh": -1.49}, "principal_values_in_HSE06_MHz": [-30.5, -20.6, -19.9], "axis_of_b_in_HSE06": "0.63 0.48 0.61", "notes_on_the_results": {"caution": ["Between the one k-point and the mesh, PBEsol differs by over a third in this shell's largest hyperfine coupling, so every method is rough there."]}}, {"nucleus": "⁷³Ge", "count": 1, "place_Å": "1.06 1.38 -3.76", "from_the_nearest_atom_with_the_most_spin_Å": 5.59, "neighbours": "4 Ge at 2.46 to 2.52 Å", "spin_on_each_atom": {"HSE06": 0.028, "DD-PBE0": 0.025, "r²SCAN": 0.029, "PBEsol": 0.022, "PBEsol on the mesh": 0.033}, "spin_in_its_sphere_in_HSE06": {"s": 0.004, "p": 0.014}, "isotropic_a_MHz": {"HSE06": -14.9, "DD-PBE0": -11.3, "r²SCAN": -14.6, "PBEsol": -9.93, "PBEsol on the mesh": -12.1}, "axial_b_MHz": {"HSE06": -1.57, "DD-PBE0": -1.4, "r²SCAN": -1.59, "PBEsol": -1.27, "PBEsol on the mesh": -1.6}, "principal_values_in_HSE06_MHz": [-18.0, -13.4, -13.3], "axis_of_b_in_HSE06": "0.71 -0.45 0.54"}, {"nucleus": "⁷³Ge", "count": 1, "place_Å": "5.19 -2.74 3.14", "from_the_nearest_atom_with_the_most_spin_Å": 4.32, "neighbours": "4 Ge at 2.45 to 2.48 Å", "spin_on_each_atom": {"HSE06": 0.036, "DD-PBE0": 0.033, "r²SCAN": 0.035, "PBEsol": 0.03, "PBEsol on the mesh": 0.021}, "spin_in_its_sphere_in_HSE06": {"s": 0.003, "p": 0.02, "d": 0.001}, "isotropic_a_MHz": {"HSE06": -8.29, "DD-PBE0": -6.2, "r²SCAN": -8.64, "PBEsol": -5.58, "PBEsol on the mesh": -3.98}, "axial_b_MHz": {"HSE06": -2.21, "DD-PBE0": -1.97, "r²SCAN": -2.17, "PBEsol": -1.77, "PBEsol on the mesh": -1.13}, "principal_values_in_HSE06_MHz": [-12.7, -6.24, -5.92], "axis_of_b_in_HSE06": "0.64 -0.47 0.61"}], "agreement_between_methods": {"about": "Each is against HSE06. The overlap is 1 − Σ|s − s′|/Σ(|s| + |s′|) over all atoms, and is 1 where their spins are the same. The counts and the mean are over the shells above that have a principal value of 5 MHz or more in HSE06, and the mean is of the changes' sizes, in the principal value whose axis lies nearest to that of HSE06's largest.", "DD-PBE0": {"overlap_of_the_atoms'_spins": 0.89, "shells_with_the_same_sign_of_a": "6 of 6", "same_strongest_shell": true, "mean_change_in_the_largest_principal_value_percent": 20}, "r²SCAN": {"overlap_of_the_atoms'_spins": 0.94, "shells_with_the_same_sign_of_a": "6 of 6", "same_strongest_shell": true, "mean_change_in_the_largest_principal_value_percent": 4}, "PBEsol": {"overlap_of_the_atoms'_spins": 0.82, "shells_with_the_same_sign_of_a": "6 of 6", "same_strongest_shell": true, "mean_change_in_the_largest_principal_value_percent": 29}}, "host_crystal": {"space_group": "Fd-3m", "primitive_cell_Å": ["0.0000 2.8289 -2.8289", "-2.8285 -2.8288 0.0000", "0.0000 2.8289 2.8289"], "supercell_matrix": [[3, 6, 3], [3, 0, 3], [3, 0, -3]], "nearest_image_Å": 17}, "run_times": ["a rough start in PBEsol or PBEsol+U, an HSE06 relaxation, and the couplings in HSE06 and then in the three other methods, and in PBEsol on a mesh, in VASP (216 atoms): 26,872 s on 32 vCPUs (AMD EPYC)."]}